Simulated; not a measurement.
{"formula": "Ba2CrTiSe6", "space_group": "P-3m1", "property": "lattice thermal conductivity", "of": {"temperature_K": 600}, "method": {"name": "the phonons' Boltzmann equation by relaxation times, with three-phonon and isotope scattering but none by electrons or spins, and wave-like tunnelling between branches, on forces from r²SCAN+rVV10", "program": "The DFT code and phono3py 4.13, with our own scripts for the force constants", "known_error": "In our tests near 300 K, some in PBEsol, crystals that were too anharmonic for this method or had imaginary modes came out at 0.3 to 4 times the measured value."}, "notes": ["The crystal is taken as perfectly ordered, and any mixing of its elements on one kind of site, as in a solid solution, would usually lower the conductivity, and greatly if their masses differ widely.", "The supercells' electrons are smeared by 0.2 eV, which weakens any anomaly that comes from the Fermi surface.", "The remaining notes are on the crystal's structure and ground state.", "Without a U, r²SCAN+rVV10 can turn an insulating sulfide or selenide with moments into a metal, as r²SCAN did GaV₄S₈ in our tests, though most such metals had no gap in HSE06 either.", "r²SCAN+rVV10 can give a metal moments that are too large, or that the real one lacks, and can choose the wrong order."], "caution": "Some of these results are doubtful; see the notes after them.", "values": {"conductivity_W_per_m_K": null}, "structure": {"cell": {"a": 6.967, "c": 6.005}, "sites": [["Ba", "2d", "1/3", "2/3", 0.245], ["Cr", "1a", 0, 0, 0], ["Ti", "1b", 0, 0, 0.5], ["Se", "6i", 0.1688, 0.8312, 0.7539]], "relaxed_in": "r²SCAN+rVV10", "starting_structure": "a calculated one, made by putting other elements into a structure from the Materials Project or the Crystallography Open Database and relaxing it with the learned potential PET-OMat"}, "ground_state": {"method": "r²SCAN+rVV10", "program": "dft", "energy_above_hull_meV_per_atom": 41, "magnetic_order": "antiferromagnetic"}, "notes_on_the_results": {"notes": ["The conductivity isn't settled, since the fitted force constants give imaginary phonons, among them one of 16i cm⁻¹ at M (in the Brillouin zone of P-3m1), moving the atoms mostly along c, with 79% of its kinetic energy on Se, so the crystal may be unstable at 0 K in this method, though the error from the fit or the k-points can be as large in a soft mode.", "With the imaginary modes simply left out, phono3py gives 0.57 W/(m K) at 600 K, as a mean over directions, with principal values from 0.37 to 0.98. That is by relaxation times and tunnelling, and without four-phonon scattering. It may be far off, and counts as no value. In our test in DFT, five real crystals with modes of up to 110i cm⁻¹ came out at 0.3 to 1.9 times their measured conductivities.", "The forces are those of the antiferromagnetic state that was calculated, at 0 K. Its spins then have less symmetry than the crystal, so the fit averages the force constants over their domains, and misses the harmonic forces by 2.2%. Heat that the spins carry is left out, and so is their scattering of phonons. That scattering would lower the lattice's part, above all where the spins are disordered. In r²SCAN+rVV10 the crystal has no gap, or one of under 0.1 eV. Heat that electrons carry, which is most of a good metal's, is left out, and so is their scattering of phonons. In our test, InAs, InSb and black phosphorus, whose calculated gaps are under 0.1 eV, came within 13% of their measured conductivities. Cu, TiC and θ-TaN came within 15% of the lattice's part in published calculations that have that scattering, but W was 4 times as high. Al was about 2 to 3.5 times as high as published even without it. TiN, HfN, TaC and NbC, which were checked for their high values, were 4 to 9 times as high as published lattice parts.", "Its harmonic spectrum, by frozen waves, leaves it unsettled whether any mode is imaginary. The lowest came out at 18i cm⁻¹ at K.", "The remaining notes are on the crystal's structure and ground state.", "A non-collinear magnetic order, of which none was calculated, is likely to be lower."]}, "run_times": {"this_property": ["Drawing of randomly displaced supercells: 2 s on 4 vCPUs (AMD EPYC).", "r²SCAN+rVV10 single point, 54 runs (spin-polarised): from 50 s (60 atoms, 2×2×2 k-mesh) to 6.2 min (100 atoms, 18 k-points) on 16 vCPUs, summing to 2.7 h.", "phono3py, harmonic phonons, after a fit of force constants to given forces (10 atoms, 891 q-points): 40 s on 16 vCPUs (AMD EPYC).", "phono3py, phonon Boltzmann transport by relaxation times with three-phonon scattering, after a fit of force constants to given forces (10 atoms, 891 q-points): 2.3 min on 16 vCPUs (AMD EPYC).", "Together these used 44 vCPU-hours."]}}